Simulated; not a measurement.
{"formula": "SOBr2", "space_group": "Pca2_1", "property": "Bader charges", "method": {"name": "r²SCAN+rVV10, with Bader's analysis of the density", "program": "our DFT code", "known_error": "In our tests on over 100 crystals, our DFT code's and VASP's mean charges of an element differed by 0.01 e in the median, and by about 0.3 e at most, in perchlorates, where our DFT code's match a calculation with all the electrons."}, "notes": ["A Bader charge is not an oxidation state: in a salt it's usually smaller, and in an alloy it also counts how the atoms share the space.", "Our own script averages the atoms' charges, and gives any maximum of the density on a bond between two like atoms of a non-metal or metalloid to those atoms.", "The remaining notes are on the crystal's structure and ground state.", "In a crystal of molecules, the gap in r²SCAN+rVV10 was typically 35 to 45% narrower than by G₀W₀ in our tests."], "structure": {"cell": {"a": 11.585, "b": 3.981, "c": 17.944}, "sites": [["S", "4a", 0.0138, 0.1114, 0], ["S", "4a", 0.2381, 0.6131, 0.1636], ["Br", "4a", 0.0543, 0.9771, 0.8802], ["Br", "4a", 0.0852, 0.8666, 0.6841], ["Br", "4a", 0.1628, 0.6331, 0.4815], ["Br", "4a", 0.1939, 0.4853, 0.283], ["O", "4a", 0.0942, 0.3723, 0.0218], ["O", "4a", 0.1589, 0.8747, 0.1406]], "relaxed_in": "r²SCAN+rVV10", "starting_structure": "a calculated one from the Materials Project"}, "values": {"mean_charges_e": {"S": 1.52, "Br": -0.14, "O": -1.23}, "mean_basin_volumes_Å3": {"S": 15.2, "Br": 35.6, "O": 17.0}}, "ground_state": {"method": "r²SCAN+rVV10", "program": "our DFT code", "energy_above_hull_meV_per_atom": 0, "magnetic_order": "none"}, "notes_on_the_results": {"notes": ["The remaining notes are on the crystal's structure and ground state.", "An estimate puts this formula's other structure higher. It rests on a stored DFT result in our DFT code's r²SCAN+D4, shifted by a fit to the scale of our DFT code's r²SCAN+rVV10. Only the shift depends on a structure that a learned potential relaxed."]}, "run_times": {"this_property": ["Our DFT code, r²SCAN+rVV10 single point with Bader charges (32 atoms, 60 k-points): 63 s on 16 vCPUs (Intel Xeon)."]}}